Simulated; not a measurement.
{"formula": "CoC8O4F4·4H2O", "space_group": "P-1", "property": "band gap", "method": {"name": "HSE06, without phonons or spin–orbit coupling", "program": "dft", "known_error": "In our tests on 44 magnetic insulators of 3d metals, HSE06 missed the measured gap, mostly an edge of absorption, by 0.7 eV on average, and was usually too wide."}, "notes": ["The least direct gap is taken within one spin.", "Excitations within a partly filled d shell can absorb light far below this gap.", "Coordinates of k are in the reciprocal axes of the conventional cell.", "The remaining notes are on the crystal's structure and ground state.", "r²SCAN+U+rVV10 can choose the wrong magnetic order, or give one to a crystal that really has none."], "caution": "The crystal's structure or ground state is in some doubt; see the notes after the results.", "values": {"band_gap_eV": 4.03, "gap_type": "indirect, but nearly direct", "valence_top_at": "zone-boundary point k = (0.5, 0.5, 0)", "conduction_bottom_at": "zone-boundary point k = (0.5, 0, 0)", "least_direct_gap_eV": 4.05, "least_direct_gap_at": "zone-boundary point k = (0.5, 0.5, 0)", "sizes_of_the_largest_moments_within_atomic_spheres_μB": {"Co": 2.65}}, "structure": {"cell": {"a": 5.054, "b": 6.43, "c": 9.004, "alpha": 73.03, "beta": 91.15, "gamma": 74.65}, "sites": [["Co", "1a", 0, 0, 0], ["H", "2i", 0.1611, 0.174, 0.2119], ["H", "2i", 0.188, 0.5882, 0.0853], ["H", "2i", 0.3152, 0.6545, 0.9283], ["H", "2i", 0.4255, -0.0003, 0.1793], ["C", "2i", 0.1845, 0.3652, 0.7625], ["C", "2i", 0.3428, 0.4364, 0.6259], ["C", "2i", 0.3824, 0.3262, 0.5127], ["C", "2i", 0.4614, 0.6128, 0.6085], ["O", "2i", 0.0221, 0.5192, 0.8025], ["O", "2i", 0.2273, 0.1549, 0.8262], ["O", "2i", 0.2244, 0.0395, 0.1792], ["O", "2i", 0.2936, 0.6901, 0.0254], ["F", "2i", 0.264, 0.163, 0.5161], ["F", "2i", 0.4339, 0.7263, 0.7134]], "relaxed_in": "r²SCAN+U+rVV10 (U = 2.3 eV on Co)", "starting_structure": "a measured one from the Crystallography Open Database"}, "ground_state": {"method": "r²SCAN+U+rVV10", "program": "dft", "energy_above_hull_meV_per_atom": 202, "band_gap_eV": 3.23, "magnetic_order": "ferromagnetic", "kind_of_order_is_decided_in_this_method": false}, "notes_on_the_results": {"notes": ["Both edges belong to the minority spin.", "The remaining notes are on the crystal's structure and ground state.", "Its volume ends 7% smaller than in the measured structure from which it began. The calculation leaves out thermal and zero-point expansion.", "The magnetic order is undecided, since the lowest states are too close to rank with confidence."]}, "run_times": {"this_property": ["HSE06 single point with band energies (29 atoms, 24 k-points, bands at 4 k-points, spin-polarised): 61 s on 16 vCPUs (AMD EPYC)."]}}